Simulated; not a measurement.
{"what": "The least recoil energy that knocks S₂MoF₃ off a surface, as in sputtering and in the ion step of plasma atomic layer etching", "surface": "a monolayer of MoS₂, then modified (added F: 4 in the cell, or 2.9 per nm²)", "kick": "It's given to the group S₂MoF₃, led by its S, along the outward normal. All its atoms get the same velocity, whereas a real collision usually hits one. Of a recoil of the S alone, only 15% would be the motion of the group as a whole, so its threshold could be quite different.", "series": "Other records change the material, its ending, the modifier, its coverage, the kicked atoms or the angle.", "method": "Born–Oppenheimer molecular dynamics in plane-wave PAW DFT, with r²SCAN in VASP, a cutoff of 400 eV and no dipole correction. It has Γ alone, Gaussian smearing of 0.08 eV, whose free energy it follows, and the PAW files F, Mo and S.", "search": "The kicked atoms are given one common velocity, and the rest start still, at 0 K. Velocity Verlet moves them on VASP's forces, with no thermostat and a time step that keeps each move under about 0.1 Å. As bonds stretch, the electrons are solved again from spin-polarised starts, and a lower state is taken. A trial near the threshold then goes back to about where that state became the lower. The energy that it still gains is added to the outward motion of the kicked atoms and their ligands. A trial ends once the leading atom has turned back, or has come clear, with whatever it carries, by 2.5 Å more than the covalent radii's sum and at least 4 Å, or by 0.8 Å less once it's over the whole slab and pulled by under 0.2 eV/Å. One that does neither in 1.6 ps or 700 steps, or that nears the slab's next image, counts as not leaving. One that is clear counts as leaving if it has energy to spare. That is its kinetic energy along the normal, less the binding that remains and the numerical drift of the total energy, of which a hot molecule, or one with atoms that weren't kicked, is charged only its rise's share. The binding comes from the slab and the fragment calculated apart, each neutral and as it stands. Kicks are tried until one that takes it off and one that doesn't lie within 6%. That assumes that a stronger kick never does less, which can fail where the atom runs into others or can take them with it. Where that seemed likely, a weaker kick was tried too.", "limits": "This is one site and one direction, and counts only the first flight. What leaves is taken to be neutral, and the electrons stay in their lowest state that was found. Their total spin is free to change, which a real flight may be too quick for, and would then cost more. There are no vibrations, which would spread the threshold, and no spin–orbit coupling, which would lower it for a heavy open-shell atom. It isn't the ion energy at which sputtering begins, since an ion passes on only part of its energy, and that has to be turned outwards.", "check_against_measurements": "Three thresholds in r²SCAN were checked against electron-beam damage. A threshold's largest part is the energy to free an atom, which was checked by 24 elements' cohesive energies, without zero-point or spin–orbit terms. In r²SCAN those are a mean of 0.36 eV (6%) off, and the differences between elements 0.51 eV (25%), of which 94% have the right sign. The three thresholds meet the marks that were set beforehand, and those differences miss theirs, of 20%. Neither check has a surface of this sort, so it's unchecked.", "slab": "Mo₁₆F₄S₃₂, over 140 Å². The sheet has the bulk crystal's lattice, and hangs free. The modified layer is the lowest, in r²SCAN+rVV10 in our DFT code, of those that learned potentials proposed after 8,391 trial structures. A plasma leaves a layer that is less ordered, and often thicker. Its lattice is r²SCAN+rVV10's, from our DFT code. Its free atoms were relaxed in r²SCAN in VASP, to a largest force of 0.04 eV/Å.", "threshold_in_r²SCAN": {"eV": 3.98, "between_eV": [3.899, 4.113], "found": "where the spare energy vanishes, by interpolation", "the_S_leaves_just_above_it_as": "S₂MoF₃", "ratio_to_the_frozen_removal_energy": 1.31}, "the_kicked_atoms": {"about": "In r²SCAN, before the kick. Bonds are judged by distance, up to 1.25 times the covalent radii's sum, but none is counted between a compound's cations, and only one for an H on a non-metal. Bader's charges scatter by about 0.1 e between like atoms.", "kicked_mass_Da": 217.1, "depth_of_the_S_under_the_highest_atom_Å": 3.93, "bonds_to_the_rest_Å": {"S–Mo": [2.42, 2.47]}, "bonds_within_the_group_Å": {"S–Mo": [2.37], "Mo–S": [2.09], "Mo–F": [1.88, 1.88, 1.89]}, "Bader_charges_e": {"the_kicked_S": -0.61, "the_whole_group": -0.44, "mean_of_the_atoms_that_hold_it": {"Mo": 1.15}}, "the_slab's_gap_on_these_k_points_eV": 0.33}, "frozen_removal_energy": {"about": "The energy to take the kicked atoms far away with every atom frozen, theirs and the slab's, as single points on the r²SCAN structure. The slab and the free atoms are each neutral, and each the lowest that a few starting spins led to. The other methods start from r²SCAN's electronic states, and only rVV10 has long-range dispersion. Nothing relaxes, so it's more than a desorption energy.", "eV": {"r²SCAN": 3.04, "r²SCAN+rVV10": 3.56, "PBEsol": 3.48, "RPBE": 2.13, "HSE06": 2.77}, "the_methods": "agree that it costs energy", "spread_eV": 1.42, "spread_%_of_r²SCAN's": 46.8, "moments_in_r²SCAN_μB": {"free S₂MoF₃": 1, "the slab that is left": 1.0}, "note": "HSE06's value counts from a spin-polarised run of the whole slab, which ended with no net moment, but 0.03 eV under the run without spin."}, "trials_in_r²SCAN": [{"kick_eV": 3.899, "outcome": "S₂MoF₃ comes clear, but would fall back", "after_fs": 306, "steps_calculated": 95, "highest_rise_of_the_group's_centre_Å": 2.72, "kinetic_energy_along_the_normal_eV": 0.29, "binding_that_remains_eV": 0.37, "spare_eV": -0.15, "gained_by_changes_of_spin_state_eV": 0.02, "drift_of_the_total_energy_%_of_the_kick": 1.8}, {"kick_eV": 4.113, "outcome": "S₂MoF₃ leaves", "after_fs": 221, "steps_calculated": 69, "highest_rise_of_the_group's_centre_Å": 2.45, "kinetic_energy_along_the_normal_eV": 0.52, "binding_that_remains_eV": 0.21, "spare_eV": 0.25, "gained_by_changes_of_spin_state_eV": 0.02, "drift_of_the_total_energy_%_of_the_kick": 1.4}, {"kick_eV": 4.553, "outcome": "S₂MoF₃ leaves", "after_fs": 191, "steps_calculated": 60, "highest_rise_of_the_group's_centre_Å": 2.53, "drift_of_the_total_energy_%_of_the_kick": 1.4}], "the_slowest_flight_that_left": {"about": "In r²SCAN, after the kick of 4.113 eV. The rise, the kinetic energy and the pull are along the normal, for the centre of mass of the kicked atoms with any ligands that hung on them, less any that have broken away. Their moment is that within the PAW spheres, which hold only part of it.", "columns": ["fs", "rise_Å", "kinetic_energy_eV", "the_cell's_potential_energy_eV", "pull_back_eV_per_Å", "moment_μB"], "rows": [[27.66, 0.51, 3.43, 0.59, 2.04, 0.0], [60.35, 1.03, 2.28, 1.56, 2.24, 0.0], [99.58, 1.51, 1.24, 2.56, 1.97, 0.01], [158.42, 2.01, 0.59, 2.97, 0.26, 0.23]], "hardest_pull_eV_per_Å": 2.28, "at_a_rise_of_Å": 0.98, "as_S₂MoF₃_comes_clear": {"angle_from_the_normal_deg": 13, "kinetic_energy_of_its_sideways_motion_eV": 0.03, "kinetic_energy_of_its_rotation_and_vibration_eV": 0.29, "kinetic_energy_of_the_slab_eV": 0.58, "largest_move_of_an_atom_of_the_slab_Å": 1.47}}, "tests_of_the_method": {"The frozen removal energy in r²SCAN on a shifted 2×2 mesh": {"eV": 3.04, "difference_eV": 0.0, "difference_%": -0.1}}, "structure": {"about": "In Å, with atoms counted from 0.", "cell": [[12.693, 0.0, 0.0], [-6.346, 10.992, 0.0], [0.0, 0.0, 21.0]], "symbols": ["S", "S", "S", "S", "S", "S", "S", "S", "S", "S", "S", "S", "S", "S", "S", "S", "Mo", "Mo", "Mo", "Mo", "Mo", "Mo", "Mo", "Mo", "Mo", "Mo", "Mo", "Mo", "Mo", "Mo", "Mo", "Mo", "S", "S", "S", "S", "S", "S", "S", "S", "S", "S", "S", "S", "S", "S", "S", "S", "F", "F", "F", "F"], "positions": [[1.596, 0.942, 2.005], [0.017, 3.674, 1.991], [-1.652, 6.359, 1.944], [-3.208, 9.159, 1.972], [4.792, 0.917, 2.009], [3.189, 3.685, 1.995], [1.631, 6.471, 1.94], [-0.153, 9.069, 1.852], [7.904, 0.739, 2.247], [6.355, 3.631, 2.033], [4.794, 6.379, 1.958], [3.156, 9.172, 2.012], [11.103, 0.898, 2.018], [9.51, 3.604, 2.021], [7.925, 6.376, 1.971], [6.342, 9.193, 1.986], [0.008, 1.845, 3.569], [-1.583, 4.572, 3.539], [-3.199, 7.311, 3.523], [-4.764, 10.084, 3.547], [3.186, 1.854, 3.562], [1.604, 4.632, 3.534], [-0.076, 7.371, 3.432], [-1.625, 10.058, 3.533], [6.363, 1.832, 3.61], [4.764, 4.585, 3.57], [3.282, 7.4, 3.451], [1.842, 11.798, 7.554], [9.551, 1.798, 3.619], [7.937, 4.566, 3.572], [6.356, 7.324, 3.525], [4.782, 10.081, 3.551], [1.602, 0.928, 5.111], [0.028, 3.712, 5.101], [-1.585, 6.421, 5.064], [-3.195, 9.142, 5.089], [4.759, 0.886, 5.11], [3.159, 3.707, 5.116], [1.614, 6.57, 4.994], [-0.029, 9.14, 4.981], [7.982, 0.843, 5.191], [6.346, 3.679, 5.142], [4.765, 6.449, 5.087], [-0.125, 11.296, 8.036], [11.146, 0.88, 5.148], [9.55, 3.675, 5.12], [7.927, 6.416, 5.107], [6.349, 9.151, 5.098], [3.411, 9.041, 4.768], [2.866, 11.999, 9.121], [1.828, 13.684, 7.583], [2.801, 10.2, 7.32]], "held_atoms": [], "kicked_atoms": [40, 27, 43, 49, 50, 51], "direction_of_the_kick": [0, 0, 1], "moves_of_over_0.2_Å_by_the_end_of_the_trial_at_4.113_eV": {"S 1": [-0.06, -0.05, 0.19], "S 8": [0.03, -0.41, 1.41], "S 13": [-0.01, -0.01, 0.21], "S 14": [0.03, -0.12, 0.17], "Mo 16": [0.0, -0.05, 0.21], "Mo 17": [-0.01, 0.02, 0.21], "Mo 24": [-0.09, 0.06, 0.2], "Mo 27": [-0.02, 0.25, 2.43], "Mo 28": [0.04, 0.08, 0.24], "Mo 29": [0.0, -0.07, 0.26], "S 40": [-0.22, 0.28, 2.61], "S 41": [-0.07, -0.01, 0.24], "S 43": [-0.06, 0.22, 2.33], "S 45": [0.03, 0.01, 0.28], "F 49": [0.3, 0.38, 2.16], "F 50": [-0.13, 0.26, 2.59], "F 51": [-0.14, 0.15, 2.6]}}, "run_times": ["r²SCAN relaxation in VASP (52 atoms): 1,520 s on 16 vCPUs (AMD EPYC).", "single point in VASP (r²SCAN), 7 runs (46 to 52 atoms): 110 to 790 s each on 16 vCPUs (AMD EPYC, Intel Xeon).", "single points of a free atom or molecule in VASP, in several spin states (r²SCAN), 4 runs (6 atoms): 146 to 301 s each on 16 vCPUs (AMD EPYC, Intel Xeon).", "a leg of a r²SCAN trajectory in VASP, 6 runs (52 atoms): 2,897 to 4,659 s each on 16 vCPUs (AMD EPYC, Intel Xeon).", "single points in VASP (r²SCAN, r²SCAN+rVV10, PBEsol, RPBE), 2 runs (46 to 52 atoms): 225 to 1,078 s each on 16 vCPUs (AMD EPYC, Intel Xeon).", "single points of a free atom or molecule in VASP, in several spin states (r²SCAN, r²SCAN+rVV10, PBEsol, RPBE) (6 atoms): 326 s on 16 vCPUs (AMD EPYC).", "r²SCAN single point in VASP, with Bader's charges by critic2 (52 atoms): 140 s on 16 vCPUs (AMD EPYC).", "single points in VASP (r²SCAN, HSE06), 2 runs (46 to 52 atoms): 358 to 1,175 s each on 16 vCPUs (AMD EPYC).", "single points of a free atom or molecule in VASP, in several spin states (r²SCAN, HSE06) (6 atoms): 279 s on 16 vCPUs (AMD EPYC)."]}